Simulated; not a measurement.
{"formula": "Sc2MnPd9", "space_group": "P4/mmm", "property": "magnetic moments under pressure", "method": {"name": "r²SCAN, from cells of slightly less and more volume with the shape and atoms relaxed, at 0 K", "program": "dft", "known_error": "In our tests of r²SCAN on three strongly magnetic metals, the net moment's fall with pressure was within 12% of the measured one in two of them, but three times too small in YFe₂, and in 29 crystals whose d ln m/d ln V was 1 or more, another meta-GGA found no magnetic order in half, and typically differed by a factor of two in the rest."}, "notes": ["The remaining notes are on the crystal's structure and ground state.", "r²SCAN can give a metal moments that are too large, or that the real one lacks, and can choose the wrong order."], "caution": "The crystal's structure or ground state is in some doubt; see the notes after the results.", "values": {"log_moment_slope_with_log_volume": 0.15, "hydrostatic_bulk_modulus_GPa": 158}, "structure": {"cell": {"a": 3.949, "c": 11.871}, "sites": [["Sc", "2g", 0, 0, 0.3304], ["Mn", "1a", 0, 0, 0], ["Pd", "1c", 0.5, 0.5, 0], ["Pd", "2e", 0, 0.5, 0.5], ["Pd", "2h", 0.5, 0.5, 0.3322], ["Pd", "4i", 0, 0.5, 0.1632]], "relaxed_in": "r²SCAN", "starting_structure": "a calculated one from the Alexandria database"}, "ground_state": {"method": "r²SCAN", "program": "dft", "energy_above_hull_meV_per_atom": 8, "magnetic_order": "antiferromagnetic", "kind_of_order_is_decided_in_this_method": false}, "notes_on_the_results": {"notes": ["With 2% less and more volume (steps of 0.02 in ln V), and the shape and atoms relaxed, in the same magnetic order, the pressure changes by +3.33 and −3.01 GPa, which is a bulk modulus of 158 GPa. Each 1% of volume changes a by 0.33% and c by 0.33%.", "The integral of the spin density's size, which is 0.43 μB per atom, changes by −0.32% when squeezed and by +0.27% when stretched, so d ln m/d ln V is 0.15.", "The remaining notes are on the crystal's structure and ground state.", "The magnetic order is undecided, since the lowest states are too close to rank with confidence."]}, "run_times": {"this_property": ["r²SCAN relaxation in a fixed cell, 5 runs (24 atoms, 324 k-points, spin-polarised): from 49 s (3 steps) to 3.8 min (2 steps) on 16 vCPUs, summing to 11 min."]}}